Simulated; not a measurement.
{"material": "amorphous Ti₈₈Nb₁₂ oxide", "nominal_atomic_percent": {"Nb": 3.92, "O": 67.32, "Ti": 28.76}, "how_its_cells_were_made": "The learned potential PET-MAD-S 1.6 cooled 6 melts of about 101 atoms (starting temperature 2700 to 3100 K) at 59 to 68 K/ps, with its pressure corrected to DFT's, to 45% of their starting temperature, and then to 300 K in a few ps. VASP, in r²SCAN+rVV10 without spin, then relaxed each glass's atoms and volume at 0 K. Springs kept the hot anions from pairing. So fast a quench leaves more disorder than a real glass has, and the composition may really crystallise or unmix.", "cell": "Number 3 of 6. One cell's values scatter about the glass's.", "atoms_in_the_cell": {"Nb": 4, "O": 68, "Ti": 29}, "structure": {"method": "A learned potential's quench, last relaxed in r²SCAN+rVV10 by our DFT code.", "cubic_cell_side_angstrom": 10.47, "positions_angstrom": {"Nb": [[0.83, 10.17, 5.14], [9.38, 0.21, 0.54], [8.98, 4.74, 3.46], [4.48, 1.02, 3.25]], "O": [[4.03, 6.81, 7.78], [8.73, 2.53, 7.77], [9.21, 6.79, 6.06], [5.41, 4.55, 8.55], [5.25, 0.87, 1.45], [8.5, 7.65, 0.64], [4.92, 9.34, 7.22], [10.19, 6.27, 3.48], [6.04, 3.47, 1.03], [7.19, 9.54, 4.81], [9.28, 2.08, 0.13], [0.44, 0.72, 3.61], [3.22, 3.43, 5.66], [0.9, 5.98, 7.01], [10.45, 10.16, 9.19], [6.3, 1.55, 3.6], [0.08, 9.09, 1.63], [9.21, 6.64, 8.88], [2.65, 9.96, 8.22], [1.15, 3.38, 0.89], [0.88, 0.81, 0.95], [8.08, 10.34, 9.73], [7.61, 6.26, 4.07], [9.16, 4.18, 5.18], [8.51, 8.8, 7.38], [6.4, 3.36, 6.43], [1.62, 3.67, 3.5], [4.31, 1.89, 7.25], [6.22, 8.92, 1.24], [10.0, 0.52, 6.52], [0.75, 2.99, 6.34], [7.61, 5.23, 7.2], [3.12, 5.53, 10.19], [3.75, 8.04, 5.49], [5.35, 7.85, 3.62], [2.42, 7.58, 2.07], [6.64, 6.85, 9.11], [4.65, 10.46, 4.76], [2.61, 1.28, 2.66], [3.61, 2.72, 0.01], [0.45, 4.48, 9.37], [8.37, 8.19, 2.95], [7.09, 0.49, 7.2], [9.02, 5.31, 1.39], [2.18, 0.75, 5.91], [8.14, 4.38, 9.74], [4.12, 5.64, 3.01], [8.7, 1.73, 4.7], [1.7, 1.96, 8.82], [6.38, 6.05, 1.36], [2.21, 6.2, 4.57], [9.68, 3.2, 2.48], [2.93, 3.95, 8.01], [1.97, 9.11, 3.9], [4.88, 0.21, 9.64], [1.4, 8.46, 6.36], [3.87, 9.66, 2.41], [8.39, 0.35, 2.09], [6.97, 4.14, 3.61], [9.99, 8.72, 4.81], [1.85, 7.61, 8.88], [6.69, 7.35, 6.07], [4.32, 7.76, 10.35], [4.99, 5.21, 5.58], [0.62, 6.71, 0.4], [2.53, 9.48, 0.35], [6.33, 2.17, 9.02], [4.33, 3.15, 3.26]], "Ti": [[1.0, 2.33, 2.44], [7.74, 0.59, 3.8], [3.4, 7.42, 3.66], [9.79, 3.77, 0.42], [9.95, 7.36, 1.77], [7.29, 3.59, 8.25], [1.87, 9.9, 2.18], [5.41, 8.85, 5.49], [5.55, 4.37, 2.49], [4.76, 6.21, 9.21], [0.56, 6.96, 5.54], [4.65, 3.83, 6.9], [7.77, 6.11, 0.02], [5.44, 0.6, 7.89], [5.28, 2.11, 0.08], [6.78, 5.18, 5.5], [8.72, 10.46, 7.91], [4.63, 9.54, 0.64], [6.71, 7.63, 2.36], [2.3, 3.73, 9.7], [0.5, 6.24, 8.79], [2.46, 7.29, 0.23], [3.06, 4.47, 4.16], [7.88, 7.07, 7.62], [2.28, 2.27, 6.99], [3.01, 8.39, 7.37], [1.64, 0.22, 9.53], [9.54, 2.46, 6.16], [8.31, 7.96, 4.85]]}}, "density": {"method": "The volume that VASP's r²SCAN+rVV10 gave after the learned potential's quench.", "known_error": "It was 4% from the measured density (root mean square) in 45 oxide glasses and dense films.", "g_per_cm3": 4.12}, "thermal_conductivity": {"method": "Calculated by the harmonic theory of Allen and Feldman, in r²SCAN+rVV10 without spin, by our plane-wave PAW DFT code. That relaxed the cell's atoms again at its volume, to 0.003 eV/Å, and found its force constants by perturbation theory, at 500 eV and Γ. They were interpolated to 4×4×4 wavevectors, with the long-ranged forces of the Born charges. A mode's diffusivity sums its couplings to the others by the heat flux, and we gave that sum's delta function a Gaussian's standard deviation of 1.2 meV, which is four spacings of the lower half of the modes. The modes have Bose–Einstein statistics, and the structure is frozen at every temperature. Anharmonicity, the long free paths of sound waves, any electrons' heat and a film's interfaces are left out.", "known_error": "It usually reads low, and it failed its check on films. For about 55 bulk oxide glasses at room temperature, it gave a median 0.8 of the measured value, and 0.65 to 1.1 for eight in ten. About a quarter of those were measured as diffusivities, which we multiplied by our own heat capacities. For 19 oxide and nitride films the median was 0.8 too, but that range was 0.5 to 1.6, and it predicted the changes between one laboratory's films no better than assuming none. In–Zn and In–Ga–Zn oxides read 0.45 to 0.75, and no oxide of Hf or Zr could be checked. Other temperatures are nearly unchecked, and the cold values can be much lower still, as Si₃N₄'s was at 100 K.", "at_300_k_w_per_m_k": 1.19, "along_x_y_and_z_at_300_k_w_per_m_k": [1.2, 1.17, 1.2], "by_temperature_w_per_m_k": {"100 K": 0.542, "150 K": 0.79, "200 K": 0.969, "250 K": 1.1, "300 K": 1.19, "400 K": 1.3, "500 K": 1.37, "600 K": 1.41}}, "dielectric_response": {"method": "Perturbation theory in r²SCAN+rVV10 by our DFT code, on a shifted 2×2×2 mesh, with the ions' part from the harmonic modes at Γ. One soft mode can dominate that part in a cell.", "known_error": "These weren't themselves checked against measurements. In 356 oxide cells both constants were a median 2% above those of a method in VASP, whose static constant erred by about 25% against measured oxides. That one was 1.6 to 1.8 times too high for five of nine films with much La or Zr, and only 0.4 to 0.6 of the four highest measured constants, those of Nb₂O₅, SrTa₂O₆, LaLuO₃ and a bismuth borate.", "electronic_dielectric_constant": 5.73, "static_dielectric_constant": 35.4, "mean_born_charges_e": {"Nb": 6.66, "O": -2.71, "Ti": 5.44}}, "run_times": ["r²SCAN+rVV10 relaxation, perturbation theory with a field and Allen–Feldman sums in our DFT code (101 atoms): 571 s on 16 vCPUs (AMD EPYC)."]}